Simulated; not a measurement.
{"formula": "Dy2ZnS4", "space_group": "Pnma", "property": "refractive index and optical absorption", "method": {"name": "r²SCAN by independent particles, moved to HSE06's gap, without excitons, local fields, phonons or spin–orbit coupling", "program": "our DFT code"}, "notes": ["The 4f electrons of Dy are held in the core, so every transition from or to them is missing, and the real crystal can absorb light below these onsets.", "The onsets share the error of HSE06's gap. In our tests on six semiconductors with 4f electrons in the core, HSE06's gap was narrower than the measured one, mostly an edge of absorption, by 0.35 eV on average and by up to 0.6.", "The remaining notes are on the crystal's structure and ground state.", "Dy is calculated as trivalent, with its 4f electrons held in the core, so their moment and levels are left out. Its PAW file is pslibrary's, regenerated with an added f projector that was set by agreement with VASP.", "The gap in r²SCAN is usually too narrow, but the 4f levels that are left out, above all Pr's and Tb's, can really lie inside a wide gap, and make the real one narrower still."], "caution": "The crystal's structure or ground state is in some doubt; see the notes after the results.", "structure": {"cell": {"a": 13.49, "b": 7.879, "c": 6.301}, "sites": [["Dy", "4a", 0, 0, 0], ["Dy", "4c", 0.2336, 0.25, 0.4939], ["Zn", "4c", 0.4081, 0.25, 0.911], ["S", "4c", 0.069, 0.25, 0.7419], ["S", "4c", 0.4098, 0.25, 0.2731], ["S", "8d", 0.1681, 0.5154, 0.2454]], "relaxed_in": "r²SCAN", "starting_structure": "a calculated one from the Materials Project"}, "values": {"refractive_index_at_long_wavelengths": 2.32, "electronic_permittivity": 5.4, "refractive_index_at_589_nm": 2.44, "refractive_index_at_589_nm_by_polarisation": {"along a": 2.43, "along b": 2.45, "along c": 2.43}, "birefringence_at_long_wavelengths": 0.014, "birefringence_at_589_nm": 0.019, "abbe_number": 16, "onset_of_direct_absorption_at_1_per_μm_eV": 3.76, "onset_above_band_gap_eV": 0.44, "onset_of_direct_absorption_at_10_per_μm_eV": 4.16, "direct_absorption_at_589_nm_per_μm": 0, "efficiency_of_an_ideal_solar_cell_0.5_μm_thick_by_direct_absorption_percent": 0.7}, "ground_state": {"method": "r²SCAN", "program": "our DFT code", "energy_above_hull_meV_per_atom": 19, "magnetic_order_without_4f_moments": "none"}, "notes_on_the_results": {"notes": ["Every transition is moved up by 0.59 eV, which makes the least direct gap 3.32 eV, as in HSE06. That is also its band gap.", "The transition across r²SCAN's least direct gap, at Γ, is weak: its Kane energy 2|p|²/m is 0.19 eV, as a mean over polarisations (0.57 along a, 0.00 along b and 0.00 along c). The first transition at that point whose mean Kane energy is 1 eV or more lies 0.87 eV higher.", "Direct absorption that is under 1 per μm, but can still matter in a thick piece, begins at the least direct gap of 3.32 eV.", "The polarisations' onsets lie close together: their spread, from where one reaches 1 per μm to where all do, is 0.05 eV.", "Up to 10 eV, the mean ε₂, smoothed, has peaks of 8.3 at 5.1 eV and 7.8 at 7.5 eV.", "The remaining notes are on the crystal's structure and ground state.", "Learned potentials relaxed some other structures of this formula and put them higher, and DFT didn't calculate them, so one may still be lower."], "on_the_method": {"known_error": "We have no test with 4f electrons held in the core, and in our tests on 54 other crystals with direct gaps over 1.2 eV, it missed the refractive index measured below the gap by 3% on average."}}, "run_times": {"this_property": ["Our DFT code, HSE06 single point with band energies (28 atoms, 18 k-points, bands at 6 k-points): 6.0 min on 32 vCPUs (AMD EPYC).", "Our DFT code, r²SCAN single point with independent-particle optics (28 atoms, 36 k-points, 163 empty bands): 9.8 min on 16 vCPUs (AMD EPYC).", "Our DFT code, r²SCAN single point with independent-particle optics (28 atoms, 36 k-points, 1 k-point for the optics, 95 empty bands): 69 s on 4 vCPUs (AMD EPYC).", "Together these used 5.9 vCPU-hours."]}}